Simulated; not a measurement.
{"material": "amorphous SiO₂/largely crystalline HfO₂ with an oxide layer of 50% Ba and 50% Te", "family": "dipole layers between amorphous silica and largely crystalline hafnia", "design": {"dopant": "Te", "codopant": "Ba", "share": 50}, "added_cations_1e14_per_cm2": {"Ba": 3.63, "Te": 3.63}, "method": "Learned potentials made this structure. NEP89 quenched the two films, and PET-MAD relaxed them, and then, with every mass set to 25 u, melted the middle of the stack at 5000 K, held it at 3200 K for 4.5 ps, cooled it to 1400 K in 9 ps and then to 100 K, and relaxed it. r²SCAN at 500 eV (PAW, Γ point, dipole correction) then relaxed it for up to 12 steps, towards 0.12 eV/Å. Atoms tagged 0 stayed where the potentials put them, and those tagged 2 moved as one body. The undoped stacks' and crystalline oxides' values were calculated beforehand in the DFT code, with the same PAW files. A threshold shift is the vacuum step of a blank, which is the same stack with a layer of HfO₂, less this stack's.", "check_against_measurements": "This method missed its check: for six elements, differences between mean shifts were 0.32 V off, where 0.25 was allowed and predicting no change gives 0.44. That supports a large change's direction, and not its size. The other quantities are unchecked. No measured shift was compared for Ba. No measured shift was compared for Te.", "limits": "There is no silicon channel, gate metal or fixed charge, and the layer was put at the interface by hand. The potentials have no explicit long-range electrostatics. PET-MAD's energies favour large dipoles more than r²SCAN's do, so it probably exaggerates differences between layers. The slab's free faces can set its gap. The melt's height is fixed by an assumed volume for each oxide, which the added thickness mostly repeats.", "note": "This is one small glass. Its step scatters from glass to glass by 0.6 to 1.2 V, depending on the layer, so only the mean of many is a prediction. A state's shares are as the DFT code divides it among the atoms, and another division would give other shares.", "zero_of_the_shifts": "The blank only adds HfO₂ to HfO₂, which should shift nothing, yet its vacuum step lies 0.26 ± 0.05 V from that of the stack with no layer, for an unknown cause. So the zero of these shifts is unsure by about that much, and those from the blank were mostly more negative than the measured ones.", "threshold_shift_of_all_cells_V": {"mean": -1.042, "standard_error": 0.08, "cells": 127, "mean_from_the_stack_with_no_layer": -0.766}, "r2SCAN": {"vacuum_step_hafnia_less_silica_eV": -0.171, "slab_gap_eV": 3.322, "highest_filled_state_shares": {"Si": 0.0, "O": 0.95, "Hf": 0.04, "Ba": 0.0, "Te": 0.0}, "lowest_empty_state_shares": {"Si": 0.01, "O": 0.44, "Hf": 0.06, "Ba": 0.01, "Te": 0.48}, "threshold_shift_V": -1.429, "largest_force_left_eV_per_angstrom": 0.746, "dopants": {"Ba": {"effective_coordination_number": 5.32, "oxygen_bond_angstrom": 2.674, "share_of_its_oxygens_on_Si": 0.38, "share_of_its_oxygens_on_Hf": 0.57}, "Te": {"effective_coordination_number": 3.41, "oxygen_bond_angstrom": 1.942, "share_of_its_oxygens_on_Si": 0.29, "share_of_its_oxygens_on_Hf": 0.5}}, "Si_O_Si_bridges": 44, "oxygens_on_one_Si": 8, "O_O_bonds": 0}, "structure_from_the_learned_potentials": {"cell_angstrom": [10.5, 10.5, 30.0], "elements": "Si Si Si Si O Si O O O O O O O O Si O Si O O O O Si Si O Si O Si Si O Si O Si O O Si O O Si Si O Si O O O Si O Si O O O O O O O O Si O O O Si O O O O O O Si O O O Si O O O O Hf Hf Hf O O Hf O Hf O Hf O O Hf O O Hf Hf O O Hf Hf O O Hf Hf O O O O Hf O O Hf O Hf O O Hf O O O O O O O Hf O O O O Hf Hf O O O O O Hf Hf O O O O O O O O Hf Hf O O Ba O O O O Ba O Ba Te O O Ba Te O O O Te Te", "tags": "10110101010010101001100110010000001010010001110011011111001011010101111012222222211112211112212111111122111221212121221211121121221112221212222211111111111111111111", "positions_angstrom": [[4.823, 0.384, 13.98], [0.029, 0.477, 6.338], [5.295, 1.194, 11.175], [1.635, 1.822, 10.151], [0.359, 4.674, 5.699], [9.474, 2.676, 11.105], [9.82, 3.483, 7.721], [9.168, 1.258, 11.868], [0.684, 6.24, 7.908], [5.704, 9.601, 13.604], [0.181, 1.954, 5.686], [3.672, 9.9, 7.99], [9.978, 7.396, 10.29], [10.15, 7.222, 5.71], [4.665, 3.972, 9.604], [7.643, 7.976, 5.788], [10.345, 6.131, 9.31], [6.54, 6.491, 7.586], [8.519, 3.264, 5.418], [4.829, 0.074, 10.107], [0.924, 8.725, 12.008], [5.299, 6.483, 8.598], [2.772, 0.63, 7.389], [3.415, 4.864, 10.111], [8.253, 0.068, 11.313], [7.267, 3.893, 7.64], [9.726, 9.904, 8.859], [2.093, 4.661, 11.057], [4.418, 3.445, 8.089], [9.18, 8.419, 6.214], [9.658, 9.838, 5.538], [4.358, 3.107, 6.519], [4.987, 6.878, 5.507], [2.139, 1.494, 8.617], [3.076, 10.396, 16.237], [1.559, 10.446, 6.546], [3.416, 10.23, 14.626], [0.732, 6.16, 6.278], [6.57, 6.749, 5.997], [5.144, 7.966, 9.305], [3.713, 6.039, 6.17], [9.44, 8.628, 7.833], [3.912, 6.239, 7.774], [5.175, 2.719, 10.539], [4.191, 9.287, 9.393], [2.315, 5.399, 12.447], [8.556, 4.02, 8.595], [9.779, 0.637, 7.782], [4.449, 1.135, 12.551], [9.591, 6.9, 12.905], [2.232, 6.563, 5.777], [0.08, 2.148, 10.03], [5.726, 5.254, 9.614], [8.761, 9.166, 11.962], [8.319, 3.234, 10.011], [9.93, 7.991, 11.837], [7.074, 5.351, 5.347], [8.817, 5.601, 8.918], [9.648, 3.786, 12.202], [9.993, 3.36, 6.11], [0.772, 5.145, 10.211], [1.991, 0.557, 11.124], [3.708, 4.437, 5.822], [0.639, 9.639, 9.532], [3.584, 1.677, 6.43], [6.855, 9.286, 16.176], [7.146, 3.866, 6.016], [1.71, 3.779, 15.579], [2.978, 8.748, 10.381], [8.443, 10.256, 9.74], [1.614, 9.541, 10.794], [5.812, 2.971, 5.785], [9.505, 2.988, 18.954], [0.699, 6.551, 24.6], [7.702, 6.55, 24.593], [4.202, 10.432, 23.122], [5.951, 2.596, 24.223], [7.701, 10.434, 23.124], [5.951, 4.067, 22.83], [9.453, 6.595, 22.637], [9.45, 2.596, 24.23], [1.636, 9.708, 16.598], [4.338, 9.458, 19.237], [2.811, 6.387, 15.123], [9.056, 6.322, 17.19], [5.952, 6.594, 22.637], [9.452, 4.067, 22.839], [4.16, 4.076, 19.256], [0.736, 5.463, 21.018], [6.032, 2.927, 18.905], [7.677, 9.362, 19.358], [7.702, 5.182, 23.12], [7.697, 3.744, 24.65], [2.47, 5.386, 19.042], [0.702, 5.184, 23.126], [7.712, 4.151, 19.266], [4.219, 0.172, 20.923], [2.655, 8.083, 18.671], [0.742, 4.098, 19.44], [2.352, 1.526, 20.558], [8.211, 7.054, 15.604], [7.733, 2.66, 20.755], [2.448, 1.347, 22.64], [2.45, 9.32, 22.839], [9.45, 1.469, 20.453], [0.65, 0.264, 20.959], [0.38, 5.92, 16.501], [0.699, 10.434, 23.126], [5.953, 1.344, 22.64], [5.917, 6.791, 20.526], [2.447, 6.598, 22.642], [6.022, 7.053, 14.181], [4.201, 5.182, 23.121], [0.706, 7.939, 20.314], [4.203, 6.549, 24.596], [7.728, 7.966, 20.832], [9.45, 9.318, 22.834], [4.202, 3.742, 24.648], [4.211, 2.674, 20.711], [5.952, 9.316, 22.833], [5.989, 1.601, 20.544], [7.704, 0.134, 21.016], [7.695, 5.436, 20.891], [0.701, 1.301, 24.601], [2.914, 1.542, 16.477], [9.476, 6.884, 20.517], [2.451, 2.596, 24.226], [4.175, 7.944, 20.674], [7.7, 8.992, 24.65], [0.698, 8.994, 24.651], [0.676, 2.746, 20.882], [4.188, 5.399, 20.979], [2.46, 6.788, 20.479], [2.45, 7.846, 24.227], [4.202, 8.991, 24.65], [0.701, 3.744, 24.653], [7.839, 4.782, 17.317], [7.701, 1.301, 24.599], [5.958, 8.168, 18.916], [4.2, 1.3, 24.595], [2.451, 4.068, 22.837], [9.45, 1.347, 22.643], [5.952, 7.844, 24.223], [9.45, 7.845, 24.223], [5.791, 5.466, 19.012], [2.434, 0.086, 19.05], [5.124, 6.779, 16.746], [2.193, 3.022, 11.065], [4.267, 3.992, 16.996], [5.354, 1.502, 15.013], [8.932, 7.86, 18.564], [7.076, 1.361, 16.875], [4.216, 9.75, 17.158], [7.806, 5.324, 12.376], [1.203, 5.496, 14.806], [6.047, 0.206, 19.022], [2.37, 2.893, 18.996], [3.691, 7.632, 13.023], [7.303, 8.461, 14.553], [9.026, 0.265, 18.819], [6.787, 0.699, 11.529], [9.64, 5.476, 19.076], [1.14, 9.261, 18.498], [3.558, 3.064, 15.541]]}, "structure_after_r2SCAN": {"cell_angstrom": [10.5, 10.5, 30.0], "elements": "Si Si Si Si O Si O O O O O O O O Si O Si O O O O Si Si O Si O Si Si O Si O Si O O Si O O Si Si O Si O O O Si O Si O O O O O O O O Si O O O Si O O O O O O Si O O O Si O O O O Hf Hf Hf O O Hf O Hf O Hf O O Hf O O Hf Hf O O Hf Hf O O Hf Hf O O O O Hf O O Hf O Hf O O Hf O O O O O O O Hf O O O O Hf Hf O O O O O Hf Hf O O O O O O O O Hf Hf O O Ba O O O O Ba O Ba Te O O Ba Te O O O Te Te", "tags": "10110101010010101001100110010000001010010001110011011111001011010101111012222222211112211112212111111122111221212121221211121121221112221212222211111111111111111111", "positions_angstrom": [[4.884, 0.359, 14.025], [0.029, 0.477, 6.338], [5.299, 1.175, 11.161], [1.619, 1.763, 10.15], [0.359, 4.674, 5.699], [9.445, 2.63, 11.093], [9.82, 3.483, 7.721], [9.137, 1.221, 11.891], [0.684, 6.24, 7.908], [6.198, 9.935, 13.923], [0.181, 1.954, 5.686], [3.672, 9.9, 7.99], [10.02, 7.373, 10.295], [10.15, 7.222, 5.71], [4.653, 3.964, 9.605], [7.643, 7.976, 5.788], [10.337, 6.107, 9.306], [6.54, 6.491, 7.586], [8.519, 3.264, 5.418], [4.759, 0.052, 10.139], [0.889, 8.713, 12.004], [5.299, 6.483, 8.598], [2.772, 0.63, 7.389], [3.386, 4.83, 10.114], [8.25, 0.009, 11.338], [7.267, 3.893, 7.64], [9.726, 9.904, 8.859], [2.041, 4.585, 11.008], [4.418, 3.445, 8.089], [9.18, 8.419, 6.214], [9.658, 9.838, 5.538], [4.358, 3.107, 6.519], [4.987, 6.878, 5.507], [2.139, 1.494, 8.617], [2.924, 10.017, 15.979], [1.559, 10.446, 6.546], [3.511, 9.977, 14.402], [0.732, 6.16, 6.278], [6.57, 6.749, 5.997], [5.147, 7.971, 9.293], [3.713, 6.039, 6.17], [9.44, 8.628, 7.833], [3.912, 6.239, 7.774], [5.164, 2.698, 10.531], [4.167, 9.266, 9.394], [2.18, 5.295, 12.412], [8.556, 4.02, 8.595], [9.779, 0.637, 7.782], [4.537, 1.102, 12.586], [9.634, 6.836, 12.922], [2.232, 6.563, 5.777], [0.06, 2.063, 10.044], [5.694, 5.254, 9.615], [8.728, 9.098, 11.991], [8.327, 3.184, 9.978], [9.906, 7.935, 11.846], [7.074, 5.351, 5.347], [8.817, 5.601, 8.918], [9.641, 3.726, 12.204], [9.993, 3.36, 6.11], [0.732, 5.051, 10.15], [2.005, 0.508, 11.127], [3.708, 4.437, 5.822], [0.648, 9.633, 9.506], [3.584, 1.677, 6.43], [7.041, 8.932, 16.489], [7.146, 3.866, 6.016], [1.408, 3.468, 15.562], [2.944, 8.693, 10.354], [8.461, 10.21, 9.764], [1.595, 9.504, 10.783], [5.812, 2.971, 5.785], [9.252, 2.396, 18.719], [0.43, 6.011, 24.34], [7.433, 6.011, 24.333], [3.933, 9.892, 22.862], [5.682, 2.057, 23.963], [7.432, 9.894, 22.864], [5.682, 3.527, 22.57], [9.184, 6.056, 22.377], [9.181, 2.056, 23.969], [1.531, 9.197, 16.166], [4.093, 8.96, 18.975], [2.455, 6.081, 15.027], [8.707, 5.699, 16.989], [5.684, 6.055, 22.377], [9.183, 3.528, 22.579], [3.906, 3.516, 19.062], [0.467, 4.951, 20.754], [5.769, 2.396, 18.682], [7.408, 8.837, 18.939], [7.433, 4.642, 22.86], [7.428, 3.204, 24.39], [2.204, 4.825, 18.799], [0.433, 4.644, 22.865], [7.436, 3.614, 19.089], [3.925, -0.361, 20.65], [2.498, 7.474, 18.256], [0.474, 3.523, 19.219], [2.073, 0.934, 20.298], [7.741, 6.38, 15.393], [7.479, 2.139, 20.517], [2.179, 0.808, 22.38], [2.181, 8.78, 22.579], [9.194, 0.886, 20.215], [0.387, -0.282, 20.736], [0.046, 5.669, 16.267], [0.43, 9.894, 22.866], [5.684, 0.804, 22.38], [5.674, 6.297, 20.278], [2.178, 6.058, 22.382], [5.527, 7.288, 14.372], [3.932, 4.643, 22.861], [0.476, 7.406, 19.894], [3.934, 6.009, 24.336], [7.466, 7.469, 20.501], [9.181, 8.779, 22.574], [3.933, 3.202, 24.388], [3.946, 2.122, 20.483], [5.683, 8.776, 22.573], [5.736, 1.05, 20.295], [7.442, -0.396, 20.719], [7.451, 4.939, 20.668], [0.432, 0.762, 24.34], [2.568, 1.128, 16.191], [9.204, 6.37, 20.25], [2.182, 2.056, 23.966], [3.881, 7.421, 20.4], [7.431, 8.453, 24.39], [0.429, 8.454, 24.391], [0.423, 2.202, 20.656], [3.923, 4.874, 20.716], [2.203, 6.235, 20.22], [2.181, 7.307, 23.967], [3.933, 8.451, 24.39], [0.432, 3.204, 24.393], [7.665, 4.008, 17.046], [7.432, 0.761, 24.339], [5.646, 7.633, 18.652], [3.931, 0.76, 24.335], [2.182, 3.529, 22.577], [9.182, 0.807, 22.383], [5.683, 7.305, 23.963], [9.181, 7.305, 23.963], [5.596, 4.928, 18.802], [2.094, -0.565, 18.777], [4.544, 6.27, 16.67], [2.18, 2.962, 11.046], [3.966, 3.564, 16.841], [5.074, 1.521, 15.151], [8.628, 7.242, 18.287], [7.212, 1.128, 16.738], [4.039, 9.358, 16.909], [7.86, 5.172, 12.926], [0.926, 5.103, 14.666], [5.781, -0.302, 18.767], [2.107, 2.316, 18.768], [3.312, 7.496, 13.058], [7.159, 8.231, 14.755], [8.846, -0.297, 18.561], [6.787, 0.658, 11.453], [9.335, 4.895, 18.851], [0.95, 8.582, 18.05], [3.272, 2.692, 15.372]]}, "run_times": ["melt and quench of 2 cells with the learned potential PET-MAD, 64 runs (164 atoms): 2,436 to 5,922 s each on 4 vCPUs (AMD EPYC, Intel Xeon).", "r²SCAN relaxation, 127 runs (164 atoms): 134 to 1,048 s each on 16 vCPUs (AMD EPYC, Intel Xeon).", "HSE06 single point, 4 runs (164 atoms): 400 to 877 s each on 16 vCPUs (AMD EPYC, Intel Xeon)."]}